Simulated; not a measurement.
{"formula": "CaPd6Ge4", "space_group": "P-6m2", "property": "relaxed structure and formation energy", "method": {"name": "r²SCAN", "program": "dft", "known_error": "On alloys and other crystals with few anions or none in our tests, it missed measured formation enthalpies by 0.05 eV per atom and volumes by 1.5% on average. Its competing phases and elements may have used any of our builds. Put on one zero, their energies agreed within 0.13 meV per atom in nine of ten, but about one magnetic run in fifty ended in another state."}, "notes": ["A learned potential took the relaxation's first steps, and DFT finished it. No distortion of lower symmetry was looked for, except any that an order of spins or orbitals brings, so the crystal may be unstable against one.", "The hull is built from a list of measured and predicted phases of these elements, in the same method. Most of those were relaxed by a learned potential and then loosely by DFT, which in a few left the potential's cell as it was.", "In our tests the cohesive energies of 22 transition metals missed by 0.4 eV per atom on average, and a compound carries its elements' errors in proportion.", "The states at the Fermi level are averaged over about 0.1 eV.", "A label such as Pd1 counts that element's sites, in the structure's order.", "The formation energy is relative to fcc Ca, fcc Pd (ferromagnetic in r²SCAN, unlike the real metal; the moments lower that metal by about 10 meV per Pd atom) and diamond Ge.", "Our list of phases has no other structure of this formula, so none was compared."], "values": {"formation_energy_eV_per_atom": -0.633, "energy_above_hull_meV_per_atom": 0, "cohesive_energy_eV_per_atom": 4.47, "band_gap_eV": 0.0, "states_at_fermi_level_per_eV_per_atom": 0.29, "unenhanced_sommerfeld_coefficient_mJ_per_K2_per_mol_of_atoms": 0.69, "density_g_per_cm3": 8.92, "volume_Å3_per_atom": 16.4, "magnetic_order": "none", "dimensions_of_bonding": 3, "is_polar": false, "nearest_neighbours_Å": {"Pd–Ge": 2.48, "Ca–Ge": 3.09}, "neighbours": {"Ca": "6 Ge at 3.09 Å and 6 Pd at 3.20 Å", "Pd1": "5 Ge (1 at 2.57 and 4 at 2.61 Å) and 6 Pd (2 at 2.88 and 4 at 2.98 Å)", "Pd2": "4 Ge (2 at 2.48 and 2 at 2.57 Å), 6 Pd (2 at 2.92 and 4 at 2.98 Å) and 2 Ca at 3.20 Å", "Ge1": "9 Pd at 2.57 Å [tricapped trigonal prism]", "Ge2": "6 Pd (2 at 2.48 and 4 at 2.61 Å) and 2 Ca at 3.09 Å"}, "shortest_distances_of_other_pairs_Å": {"Ge–Ge": 3.15, "Ca–Ca": 3.88}, "lowest_mixture_of_other_formulas": [{"formula": "CaPd5Ge3", "space_group": "Pnma", "share_of_atoms": 0.818, "formation_energy_eV_per_atom": -0.67, "structure_is_from": "OQMD"}, {"formula": "PdGe", "space_group": "Pnma", "share_of_atoms": 0.182, "formation_energy_eV_per_atom": -0.418, "structure_is_from": "the Materials Project"}], "energy_above_that_mixture_meV_per_atom": -10}, "structure": {"cell": {"a": 7.324, "c": 3.884}, "sites": [["Ca", "1a", 0, 0, 0], ["Pd", "3j", 0.5356, 0.4644, 0], ["Pd", "3k", 0.2002, 0.7998, 0.5], ["Ge", "1c", "1/3", "2/3", 0], ["Ge", "3k", 0.8102, 0.1898, 0.5]], "relaxed_in": "r²SCAN", "before_relaxation": {"source": "a calculated one from the Alexandria database", "space_group": "P-6m2", "cell": {"a": 7.382, "c": 3.919}, "sites": [["Ca", "1a", 0, 0, 0], ["Pd", "3j", 0.5356, 0.4644, 0], ["Pd", "3k", 0.2, 0.8, 0.5], ["Ge", "1c", "1/3", "2/3", 0], ["Ge", "3k", 0.8096, 0.1904, 0.5]]}}, "notes_on_the_results": {"notes": ["The relaxed crystal is itself among the listed phases, one from Alexandria.", "No lower state came from starting with parallel spins."]}, "run_times": {"relaxation_and_ground_state": ["The learned potential PET-MAD, first guess at the structure, which DFT may not use (11 atoms): 19 s on 4 vCPUs (AMD EPYC).", "r²SCAN single point, 5 runs (11 atoms): from 13 s (225 k-points, light settings) to 22 s (637 k-points) on 4 vCPUs, summing to 90 s.", "r²SCAN relaxation, 2 runs (11 atoms, 4 steps): 9 s (250 k-points) and 21 s (637 k-points) on 16 vCPUs (AMD EPYC).", "r²SCAN single point with band energies (11 atoms, 270 k-points, bands at 128 k-points): 17 s on 16 vCPUs (AMD EPYC).", "Together these used 20 vCPU-minutes."]}}